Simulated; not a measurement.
{"material": "amorphous Mg₀.₈Ba₀.₂O₁ on monolayer WS₂", "family": "amorphous insulators on monolayer channels", "design": {"channel": "WS2", "host": "Mg", "guest": "Ba", "share": 0.2, "nitrogen": 0}, "what": "one periodic stack of amorphous Mg₀.₈Ba₀.₂O₁ and monolayer WS₂, with two interfaces", "formula": "Ba13Mg52W12H8O69S24", "method": "A stack is periodic, with one perfect trigonal prismatic sheet of 12 formula units between the two faces of a film of the insulator. The film was melted and quenched alone by the learned potential PET-MAD, with every mass set to 25 u, and four hydrogens on each face, which extra anions balance (two H₂O in an oxide). Restraints kept it within 21 Å, the anions apart, and each hydrogen on an anion near its face. That potential, with D3's dispersion, laid the sheet on the film and set the stack's height. Then r²SCAN+rVV10 relaxed its atoms for up to about eight steps at Γ, and r²SCAN at one other k-point lined up the sheet and the film's middle by the potentials at their atoms. The insulator's edges are medians over 6 cells of the glass alone, which PET-MAD quenched and r²SCAN relaxed. They are from PBE0 with 1/ε∞ of exact exchange, in one snapshot of PET-MAD's zero-point and 300 K vibrations. The sheet is cut from the 2H crystal, as r²SCAN+rVV10 relaxes that. Its edges are the free sheet's in HSE06, each moved as spin–orbit coupling moves r²SCAN's. The code is our DFT code, but for the crystal, the spin–orbit shifts and the glass's ε∞, which are VASP's.", "check_against_measurements": {"summary": "This method failed its check, against 20 barriers for holes by photoemission on MoS₂ and WS₂ of one or more layers. A change of insulator was 1.31 eV off (root mean square), where 0.5 was allowed and predicting no change gives 1.28. The values were 1.0 eV off, and the worst, one each of TiO₂ and ZnO, 2.5 eV. Three changes of channel on silica were 0.95 eV off, against 0.57. Six conduction edges by internal photoemission were from 0.4 eV too low to 1.4 eV too high. These figures are from before hydrogen was tethered to the anions in the melt. The channel's gap, which the barrier for electrons subtracts, is unchecked, as are the density, the permittivity and the bonds.", "properties": {}}, "caveats": ["The barriers rest on the dipoles of the film's faces, which the potential and the assumed amount of hydrogen set, and the standard errors leave that out. The potential feels no long-range field, and nothing keeps a film unpolarised. So a stack's barriers are for the film's middle, between faces whose own can differ by 2 eV. An insulator that is grown on a sheet may meet it quite differently, and its screening of the sheet's gap isn't included.", "A stack has a gap if r²SCAN gives it over 0.3 eV at its one k-point. The others are averaged in, and the mean is unsound if they are the majority.", "By our own rule, a cell is partly crystallised if its cations' strongest Bragg peak is over half a perfect crystal's. Glassy ones have 0.15 to 0.4 of it, and some lie between.", "The hybrid's gaps of these glasses can miss those of real films by about 2 eV either way. Silica's is 9.9 eV against a measured 8.9 (Afanas'ev and Stesmans, 2000).", "The quick quench leaves defects in some films, such as molecules of water, or silicon with under four anions."], "this_stack": {"electron_barrier_ev": 2.972, "hole_barrier_ev": 0.331, "r2scan_gap_at_one_k_point_ev": 0.728}, "mean_of_all_stacks": {"electron_barrier_ev": 3.209, "hole_barrier_ev": 0.093, "percent_with_a_gap": 75.0}, "partly_crystallised": false, "strongest_bragg_peak_of_the_cations": 0.124, "closest_pair_across_without_hydrogen": {"atoms": "S–O", "angstrom": 2.79}, "hydrogens_on_no_anion": 0, "oxygens_with_two_or_more_hydrogens": 0, "quench_ps": 15.6, "structure_from_learned_potential": {"lattice_angstrom": [[10.97, 0.0, 0.0], [-5.485, 9.5, 0.0], [0.0, 0.0, 26.606]], "sites_fractional": [["W", 0.1638, 0.6514, 0.0525], ["S", 0.8299, 0.3182, 0.995], ["S", 0.8313, 0.3177, 0.1123], ["W", 0.3318, 0.9862, 0.0526], ["S", 0.9964, 0.6496, 0.9947], ["S", 0.9989, 0.6532, 0.1114], ["W", 0.1648, 0.1506, 0.053], ["S", 0.8298, 0.816, 0.994], ["S", 0.8313, 0.8184, 0.1112], ["W", 0.3323, 0.4858, 0.0542], ["S", 0.9989, 0.1531, 0.9938], ["S", 0.9942, 0.1478, 0.1091], ["W", 0.4982, 0.8179, 0.0525], ["S", 0.167, 0.485, 0.995], ["S", 0.1637, 0.4863, 0.1113], ["W", 0.4988, 0.3178, 0.0543], ["S", 0.1651, 0.9855, 0.9939], ["S", 0.1642, 0.9841, 0.1115], ["W", 0.663, 0.6502, 0.0534], ["S", 0.3328, 0.3192, 0.9961], ["S", 0.33, 0.317, 0.1127], ["W", 0.8285, 0.9831, 0.0518], ["S", 0.4967, 0.6501, 0.9945], ["S", 0.4982, 0.6536, 0.1124], ["W", 0.6637, 0.1511, 0.0532], ["S", 0.3313, 0.8184, 0.9938], ["S", 0.3303, 0.8182, 0.1099], ["W", 0.8305, 0.4847, 0.0538], ["S", 0.4988, 0.1532, 0.9944], ["S", 0.4977, 0.1501, 0.1124], ["W", 0.998, 0.8181, 0.0526], ["S", 0.6636, 0.4834, 0.9951], ["S", 0.665, 0.4857, 0.1128], ["W", 0.9974, 0.3189, 0.0527], ["S", 0.663, 0.9856, 0.9935], ["S", 0.6642, 0.9842, 0.1113], ["O", 0.2227, 0.5279, 0.2524], ["Mg", 0.9784, 0.754, 0.6353], ["O", 0.6201, 0.1242, 0.582], ["O", 0.5879, 0.4887, 0.6768], ["Mg", 0.7245, 0.1742, 0.7371], ["Ba", 0.5231, 0.2892, 0.5984], ["Mg", 0.4017, 0.2526, 0.2787], ["O", 0.7266, 0.4368, 0.5039], ["O", 0.4919, 0.6834, 0.3031], ["Ba", 0.6484, 0.8273, 0.4461], ["O", 0.0101, 0.591, 0.3338], ["Mg", 0.0439, 0.5037, 0.7274], ["Mg", 0.7123, 0.5815, 0.465], ["Mg", 0.2325, 0.006, 0.6534], ["O", 0.2538, 0.1238, 0.5851], ["O", 0.2854, 0.5353, 0.4921], ["O", 0.9947, 0.5238, 0.7955], ["Mg", 0.9114, 0.874, 0.377], ["O", 0.6031, 0.2542, 0.7478], ["Mg", 0.7557, 0.3098, 0.4626], ["Mg", 0.5808, 0.1572, 0.8228], ["O", 0.0727, 0.8832, 0.7951], ["O", 0.2469, 0.6143, 0.7151], ["Mg", 0.5528, 0.9967, 0.5254], ["O", 0.1495, 0.9889, 0.4856], ["O", 0.0334, 0.5746, 0.538], ["Mg", 0.0551, 0.087, 0.5996], ["O", 0.9142, 0.0124, 0.4254], ["O", 0.7962, 0.2379, 0.8058], ["O", 0.338, 0.9088, 0.6931], ["O", 0.4311, 0.4199, 0.7741], ["O", 0.6404, 0.3031, 0.4026], ["Mg", 0.7873, 0.0978, 0.8564], ["Mg", 0.1974, 0.6292, 0.3646], ["O", 0.2404, 0.2781, 0.2817], ["O", 0.7918, 0.048, 0.7054], ["Ba", 0.0116, 0.8096, 0.2656], ["O", 0.2976, 0.2785, 0.883], ["Mg", 0.2332, 0.9661, 0.5445], ["O", 0.5804, 0.8321, 0.5366], ["O", 0.1367, 0.6672, 0.4296], ["Mg", 0.2358, 0.9045, 0.8309], ["O", 0.1647, 0.8318, 0.6039], ["O", 0.1101, 0.7678, 0.8839], ["O", 0.8103, 0.7656, 0.3193], ["O", 0.9298, 0.292, 0.2775], ["Mg", 0.576, 0.0994, 0.4013], ["Mg", 0.4208, 0.0705, 0.7399], ["O", 0.9925, 0.1639, 0.8495], ["O", 0.9347, 0.5627, 0.2322], ["Mg", 0.2118, 0.7248, 0.6634], ["Mg", 0.8731, 0.1235, 0.4759], ["Mg", 0.0416, 0.5, 0.2743], ["O", 0.3034, 0.0405, 0.2759], ["Mg", 0.7875, 0.4183, 0.7967], ["Mg", 0.4972, 0.3382, 0.7244], ["Mg", 0.3644, 0.7194, 0.2579], ["O", 0.6243, 0.0237, 0.3434], ["Ba", 0.8831, 0.8347, 0.856], ["Mg", 0.3649, 0.5488, 0.424], ["O", 0.4186, 0.7501, 0.4106], ["O", 0.3425, 0.1699, 0.696], ["Ba", 0.8903, 0.3284, 0.5834], ["Mg", 0.7955, 0.4948, 0.6867], ["Mg", 0.4907, 0.3605, 0.3953], ["O", 0.5984, 0.0589, 0.8798], ["Mg", 0.2288, 0.0502, 0.4208], ["Mg", 0.9508, 0.8931, 0.4816], ["Ba", 0.5518, 0.9105, 0.6404], ["Mg", 0.8453, 0.9082, 0.6833], ["O", 0.9469, 0.3219, 0.4707], ["O", 0.0847, 0.3312, 0.74], ["Ba", 0.3008, 0.4505, 0.6577], ["O", 0.7675, 0.5525, 0.7563], ["Mg", 0.0954, 0.517, 0.4783], ["Mg", 0.8668, 0.5941, 0.5428], ["Mg", 0.3351, 0.4779, 0.3041], ["Mg", 0.6845, 0.8941, 0.7637], ["Mg", 0.7616, 0.8604, 0.56], ["O", 0.3029, 0.7848, 0.3163], ["Mg", 0.6179, 0.6279, 0.3332], ["O", 0.3146, 0.6681, 0.6066], ["O", 0.6346, 0.3627, 0.8509], ["O", 0.5693, 0.2562, 0.2435], ["Mg", 0.5152, 0.8851, 0.8433], ["Ba", 0.1452, 0.1388, 0.7721], ["Mg", 0.6309, 0.617, 0.7421], ["O", 0.4731, 0.5015, 0.5761], ["Mg", 0.648, 0.6059, 0.6168], ["O", 0.3188, 0.7825, 0.8202], ["Ba", 0.2332, 0.2762, 0.5082], ["O", 0.5149, 0.4221, 0.3226], ["O", 0.6991, 0.8945, 0.8374], ["O", 0.8621, 0.3499, 0.6876], ["O", 0.9252, 0.0385, 0.5349], ["O", 0.8707, 0.7294, 0.4269], ["O", 0.0516, 0.2504, 0.624], ["Ba", 0.7511, 0.4026, 0.3169], ["Ba", 0.0588, 0.2278, 0.3586], ["O", 0.3729, 0.1068, 0.8119], ["O", 0.8032, 0.7317, 0.5223], ["O", 0.7209, 0.8044, 0.6286], ["O", 0.2968, 0.2513, 0.4186], ["Mg", 0.4394, 0.312, 0.8318], ["Mg", 0.1438, 0.6078, 0.8471], ["O", 0.0297, 0.4269, 0.8942], ["O", 0.5526, 0.9883, 0.7669], ["Mg", 0.9553, 0.2314, 0.6871], ["Mg", 0.3321, 0.5329, 0.7743], ["Mg", 0.4841, 0.8275, 0.3449], ["O", 0.0121, 0.6605, 0.692], ["Mg", 0.0068, 0.3424, 0.8094], ["O", 0.6724, 0.0907, 0.4652], ["Ba", 0.6874, 0.0787, 0.2553], ["Ba", 0.1102, 0.2954, 0.2133], ["O", 0.3464, 0.8862, 0.518], ["O", 0.0242, 0.9499, 0.654], ["O", 0.5116, 0.7091, 0.749], ["O", 0.8099, 0.811, 0.7461], ["Mg", 0.011, 0.705, 0.3925], ["O", 0.2358, 0.4753, 0.3669], ["O", 0.1041, 0.9121, 0.364], ["O", 0.8129, 0.5728, 0.6136], ["O", 0.4494, 0.8898, 0.2189], ["Mg", 0.2144, 0.7196, 0.5597], ["O", 0.2162, 0.4731, 0.8324], ["Mg", 0.4196, 0.6348, 0.5496], ["Mg", 0.3165, 0.8297, 0.4475], ["O", 0.3722, 0.9991, 0.4047], ["Mg", 0.2869, 0.9403, 0.3388], ["Mg", 0.9497, 0.7291, 0.7519], ["O", 0.5549, 0.5594, 0.4191], ["Mg", 0.1469, 0.3297, 0.8837], ["Mg", 0.3822, 0.7953, 0.749], ["H", 0.9105, 0.5331, 0.1979], ["H", 0.3571, 0.0154, 0.2535], ["H", 0.4274, 0.8834, 0.1838], ["H", 0.5781, 0.2746, 0.2079], ["H", 0.1341, 0.7716, 0.9186], ["H", 0.6544, 0.3564, 0.8856], ["H", 0.2836, 0.2017, 0.904], ["H", 0.9514, 0.4053, 0.9156]]}, "structure_after_r2scan": {"lattice_angstrom": [[10.97, 0.0, 0.0], [-5.485, 9.5, 0.0], [0.0, 0.0, 26.606]], "sites_fractional": [["W", 0.1969, 0.6132, 0.047], ["S", 0.8637, 0.2792, 0.9896], ["S", 0.8641, 0.279, 0.1075], ["W", 0.3663, 0.9483, 0.0479], ["S", 0.0294, 0.6125, 0.9894], ["S", 0.0328, 0.6134, 0.1074], ["W", 0.1991, 0.1139, 0.0494], ["S", 0.8647, 0.7792, 0.9896], ["S", 0.8646, 0.7805, 0.1076], ["W", 0.3662, 0.4466, 0.0488], ["S", 0.0324, 0.1127, 0.9894], ["S", 0.0295, 0.1113, 0.107], ["W", 0.5315, 0.7797, 0.0472], ["S", 0.1997, 0.4456, 0.9892], ["S", 0.1989, 0.449, 0.1061], ["W", 0.5316, 0.2778, 0.0498], ["S", 0.1983, 0.9487, 0.9899], ["S", 0.1991, 0.9462, 0.1078], ["W", 0.698, 0.6134, 0.0488], ["S", 0.3669, 0.2792, 0.991], ["S", 0.365, 0.2803, 0.1089], ["W", 0.8632, 0.946, 0.0481], ["S", 0.5316, 0.6118, 0.989], ["S", 0.5318, 0.6149, 0.1073], ["W", 0.6963, 0.1123, 0.0481], ["S", 0.3647, 0.7812, 0.9879], ["S", 0.3638, 0.7783, 0.1052], ["W", 0.8652, 0.4467, 0.0487], ["S", 0.5321, 0.1142, 0.9884], ["S", 0.5315, 0.1112, 0.1083], ["W", 0.0314, 0.7797, 0.0488], ["S", 0.697, 0.445, 0.9901], ["S", 0.6988, 0.4471, 0.108], ["W", 0.0311, 0.2795, 0.048], ["S", 0.6978, 0.9476, 0.9882], ["S", 0.6961, 0.9453, 0.1071], ["O", 0.2097, 0.5341, 0.2491], ["Mg", 0.9732, 0.7663, 0.637], ["O", 0.6149, 0.1352, 0.5827], ["O", 0.5799, 0.4981, 0.678], ["Mg", 0.7153, 0.1818, 0.7407], ["Ba", 0.5216, 0.3068, 0.5942], ["Mg", 0.3935, 0.2653, 0.2775], ["O", 0.7143, 0.444, 0.5067], ["O", 0.4811, 0.6935, 0.3015], ["Ba", 0.6366, 0.8333, 0.4481], ["O", 0.0002, 0.5989, 0.3338], ["Mg", 0.0351, 0.5147, 0.7295], ["Mg", 0.7008, 0.5876, 0.4657], ["Mg", 0.2297, 0.0188, 0.6542], ["O", 0.2485, 0.1365, 0.5864], ["O", 0.2778, 0.5461, 0.4928], ["O", 0.9834, 0.5238, 0.7991], ["Mg", 0.9009, 0.8797, 0.3779], ["O", 0.5948, 0.2631, 0.7525], ["Mg", 0.7451, 0.3182, 0.4646], ["Mg", 0.5706, 0.165, 0.8272], ["O", 0.0679, 0.8944, 0.7954], ["O", 0.2377, 0.6229, 0.7176], ["Mg", 0.5442, 0.0064, 0.5265], ["O", 0.14, 0.9977, 0.4871], ["O", 0.0253, 0.5861, 0.539], ["Mg", 0.0483, 0.0976, 0.6011], ["O", 0.9016, 0.0182, 0.4262], ["O", 0.7868, 0.2443, 0.8101], ["O", 0.3338, 0.9187, 0.6957], ["O", 0.4201, 0.4257, 0.775], ["O", 0.6295, 0.3145, 0.4044], ["Mg", 0.7784, 0.107, 0.86], ["Mg", 0.19, 0.64, 0.3648], ["O", 0.2295, 0.2869, 0.2788], ["O", 0.7831, 0.0585, 0.7075], ["Ba", 0.0108, 0.8054, 0.2712], ["O", 0.292, 0.2935, 0.8862], ["Mg", 0.2257, 0.9771, 0.5457], ["O", 0.573, 0.8427, 0.5379], ["O", 0.129, 0.6746, 0.4302], ["Mg", 0.227, 0.9132, 0.8328], ["O", 0.1596, 0.8441, 0.606], ["O", 0.0955, 0.7762, 0.8849], ["O", 0.8014, 0.768, 0.3202], ["O", 0.9209, 0.2935, 0.2781], ["Mg", 0.5647, 0.1101, 0.4022], ["Mg", 0.4138, 0.0788, 0.743], ["O", 0.9828, 0.1769, 0.8565], ["O", 0.9176, 0.5575, 0.2325], ["Mg", 0.2055, 0.7355, 0.6656], ["Mg", 0.8633, 0.1321, 0.4768], ["Mg", 0.0296, 0.501, 0.2752], ["O", 0.3009, 0.0556, 0.2773], ["Mg", 0.7757, 0.425, 0.7978], ["Mg", 0.4918, 0.3475, 0.7255], ["Mg", 0.3509, 0.7268, 0.2566], ["O", 0.6025, 0.0383, 0.3406], ["Ba", 0.8893, 0.8679, 0.8579], ["Mg", 0.3536, 0.5583, 0.4238], ["O", 0.409, 0.7598, 0.4093], ["O", 0.3332, 0.1773, 0.6995], ["Ba", 0.882, 0.3388, 0.5842], ["Mg", 0.7892, 0.5066, 0.6875], ["Mg", 0.4767, 0.3688, 0.3955], ["O", 0.5891, 0.0655, 0.8858], ["Mg", 0.2182, 0.0578, 0.4222], ["Mg", 0.9416, 0.9031, 0.4828], ["Ba", 0.5466, 0.924, 0.6421], ["Mg", 0.8386, 0.9197, 0.6853], ["O", 0.9378, 0.3314, 0.472], ["O", 0.077, 0.3374, 0.7408], ["Ba", 0.2953, 0.4613, 0.6588], ["O", 0.7601, 0.5617, 0.7574], ["Mg", 0.0868, 0.5269, 0.4797], ["Mg", 0.8588, 0.6058, 0.5439], ["Mg", 0.3245, 0.4869, 0.3022], ["Mg", 0.6749, 0.9027, 0.7662], ["Mg", 0.7542, 0.8714, 0.5614], ["O", 0.2896, 0.7939, 0.3148], ["Mg", 0.6058, 0.6374, 0.3337], ["O", 0.3077, 0.6788, 0.6084], ["O", 0.6237, 0.3685, 0.8537], ["O", 0.5601, 0.2719, 0.2414], ["Mg", 0.5063, 0.8928, 0.8456], ["Ba", 0.1432, 0.1464, 0.7671], ["Mg", 0.6229, 0.6268, 0.7446], ["O", 0.4663, 0.5138, 0.5768], ["Mg", 0.6412, 0.6179, 0.6185], ["O", 0.3101, 0.7913, 0.8236], ["Ba", 0.2238, 0.2874, 0.5098], ["O", 0.5021, 0.4312, 0.3227], ["O", 0.6919, 0.9064, 0.8401], ["O", 0.8532, 0.3593, 0.6902], ["O", 0.918, 0.0494, 0.5362], ["O", 0.8601, 0.735, 0.4278], ["O", 0.0459, 0.2627, 0.6249], ["Ba", 0.7395, 0.4146, 0.3197], ["Ba", 0.0554, 0.2347, 0.3601], ["O", 0.3636, 0.1148, 0.816], ["O", 0.7927, 0.7411, 0.523], ["O", 0.7151, 0.8163, 0.6305], ["O", 0.2822, 0.2582, 0.418], ["Mg", 0.43, 0.3214, 0.8334], ["Mg", 0.1364, 0.6171, 0.8484], ["O", 0.044, 0.4591, 0.9083], ["O", 0.5439, 0.9969, 0.7718], ["Mg", 0.9464, 0.2418, 0.6878], ["Mg", 0.3213, 0.5387, 0.7751], ["Mg", 0.4733, 0.8379, 0.3437], ["O", 0.0043, 0.6714, 0.6942], ["Mg", 0.9983, 0.3437, 0.8079], ["O", 0.6617, 0.0986, 0.4654], ["Ba", 0.6695, 0.0961, 0.2541], ["Ba", 0.0882, 0.2932, 0.2138], ["O", 0.3374, 0.8946, 0.519], ["O", 0.0191, 0.9626, 0.6566], ["O", 0.5025, 0.7172, 0.7521], ["O", 0.8027, 0.8235, 0.7486], ["Mg", 0.0021, 0.7122, 0.3945], ["O", 0.2273, 0.4854, 0.3653], ["O", 0.0955, 0.9189, 0.3648], ["O", 0.8067, 0.5852, 0.6148], ["O", 0.4379, 0.8944, 0.2155], ["Mg", 0.2064, 0.7296, 0.5617], ["O", 0.2038, 0.4804, 0.8332], ["Mg", 0.4118, 0.6461, 0.5508], ["Mg", 0.3076, 0.8383, 0.4485], ["O", 0.362, 0.0081, 0.4065], ["Mg", 0.2839, 0.9543, 0.3398], ["Mg", 0.9388, 0.741, 0.7534], ["O", 0.5436, 0.5671, 0.4193], ["Mg", 0.1431, 0.345, 0.8856], ["Mg", 0.3738, 0.8037, 0.7516], ["H", 0.8974, 0.5303, 0.1979], ["H", 0.3516, 0.03, 0.2537], ["H", 0.4131, 0.8877, 0.1807], ["H", 0.6007, 0.3327, 0.2127], ["H", 0.1243, 0.7748, 0.9188], ["H", 0.6476, 0.3715, 0.8886], ["H", 0.2631, 0.2014, 0.8994], ["H", 0.9434, 0.4192, 0.9063]]}, "definitions": "The barrier for holes is the channel's valence edge less the insulator's, and that for electrons is the insulator's conduction edge less the channel's. By our own rule, the glass's valence edge passes over one filled level for every 20 anions, which in oxides usually puts it 0.2 to 0.7 eV under the highest, and with nitrogen can put it further. Its conduction edge passes over up to as many empty levels that are spread over fewer than ten atoms.", "run_times": ["r²SCAN and HSE06 on the channel in our DFT code, 2 runs (3 to 12 atoms): 22 to 28 s each on 16 vCPUs (AMD EPYC, Intel Xeon).", "melt, quench and vibrations of the glass with PET-MAD, 6 runs (120 atoms): 1,067 to 2,972 s each on 4 vCPUs (AMD EPYC, Intel Xeon).", "r²SCAN relaxation of the glass in our DFT code, 6 runs (120 atoms): 136 to 436 s each on 16 vCPUs (AMD EPYC, Intel Xeon).", "levels of the glass in our DFT code, once with HSE06 and twice with dielectric-dependent PBE0, 6 runs (120 atoms): 425 to 1,077 s each on 16 vCPUs (AMD EPYC, Intel Xeon).", "melt and quench of the film with PET-MAD, 16 runs (142 atoms): 2,231 to 6,253 s each on 4 vCPUs (AMD EPYC).", "relaxation of the sheet on the film with PET-MAD and D3, 16 runs (178 atoms): 315 to 728 s each on 4 vCPUs (AMD EPYC).", "r²SCAN+rVV10 relaxation of the stack in our DFT code, 16 runs (178 atoms): 97 to 326 s each on 16 vCPUs (AMD EPYC, Intel Xeon)."]}